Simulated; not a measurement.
{"formula": "Pt7Ga3", "space_group": "C2/m", "property": "optical response and colour of a metal", "method": {"name": "r²SCAN", "program": "dft", "known_error": "In our tests on 21 metals, its reflectance near 633 nm missed the measured one by 4 percentage points in the median, but by 19 to 28 in copper, TiN and AuAl₂, and in an earlier test by 38 in VN."}, "notes": ["The spectrum is that of independent particles, without local fields or spin–orbit coupling. The free electrons' damping isn't calculated, but taken as 0.1 eV. The transitions between bands are smeared by 0.1 eV, and their lifetimes, which would smooth peaks and dips, are left out.", "A reflectance is a flat surface's at normal incidence, and the colour is that of its mirror reflection in daylight. They and ε are means over polarisations. The film is free-standing and has that mean ε, and the sunlight is AM1.5G. The sphere is far smaller than the wavelength, and a value for a range is a mean over photon energy.", "The lowest plasmon is taken as the first energy at which ε₁ rises through zero with an ε₂ under 2, or under 5 if that zero is sharp. The strongest peak of energy loss can lie far higher. Over 8 eV ε₁ often grazes zero, so the plasmon can be many eV wide, and another zero could have counted. Its energy hasn't been tested against measurement."], "values": {"unscreened_plasma_energy_of_free_electrons_eV": 3.15, "least_unscreened_plasma_energy_over_polarisations_eV": 2.61, "polarisation_of_plasmon_and_onset": "in the direction in which the crystal conducts best", "lowest_plasmon_eV": 20.91, "interband_onset_eV": null, "reflectance_percent": {"450 nm": 55, "550 nm": 58, "633 nm": 57, "650 nm": 57}, "permittivity_at_633_nm": {"ε1": 1.9, "ε2": 25}, "interband_ε2": {"0.5 eV": 61, "0.75 eV": 64, "1 eV": 47, "1.25 eV": 35, "1.5 eV": 30, "2 eV": 25, "3 eV": 14, "5 eV": 7.5}, "colour_CIELAB": {"L*": 80, "a*": -2, "b*": 2, "C*": 3}, "sunlight_absorbed_by_an_opaque_piece_percent": 40, "daylight_through_a_10_nm_film_percent": 18, "width_of_hyperbolic_range_eV": 0.0, "absorption_of_a_small_sphere_in_water_um2_per_um3": {"400 to 700 nm": 14, "700 to 1350 nm": 4.1}, "mean_interband_ε2_from_800_to_2500_nm": 47}, "structure": {"cell": {"a": 13.791, "b": 4.086, "c": 5.492, "beta": 104.76}, "sites": [["Pt", "2a", 0, 0, 0], ["Pt", "4i", 0.2062, 0, 0.635], ["Pt", "4i", 0.3746, 0, 0.1122], ["Pt", "4i", 0.4197, 0, 0.6429], ["Ga", "2c", 0, 0, 0.5], ["Ga", "4i", 0.1926, 0, 0.1582]], "relaxed_in": "r²SCAN", "starting_structure": "a calculated one from the Alexandria database"}, "ground_state": {"method": "r²SCAN", "program": "dft", "energy_above_hull_meV_per_atom": 18, "magnetic_order": "none"}, "notes_on_the_results": {"notes": ["The free electrons' plasma energy is 3.15 eV (3.9 perpendicular to the bc plane, 2.8 along b and 2.6 along c). The plasmon is given for light polarised in the direction in which the crystal conducts best. That polarisation's ε₁ first rises through zero at 0.55 eV, but with an ε₂ of 73 that is too damped to count as a plasmon. The lowest zero that is sharp, or has little loss, is the plasmon at 20.91 eV.", "For light polarised in the direction in which the crystal conducts best, the ε₂ of the transitions between bands is already over 1 at 0.3 eV, the lowest energy that is looked at, so no onset is given. A clear window, in which it stays under 1 just above the plasmon, is looked for only where the plasmon lies under 5 eV.", "At 633 nm, by axis, ε is −3.4 + 22i nearly perpendicular to the bc plane, 3.0 + 24i at 4° from c and 6.1 + 29i along b. Depending on the polarisation, the reflectance runs from 55 to 58%, a contrast of 3 points.", "The absorption of a small sphere of it in water has no strong, clear peak between 0.5 and 5 eV, but rises to 52 μm² per μm³ by 5 eV. The sphere's plasmon needs ε₁ near −3.5 and a small ε₂.", "From 0.81 eV to 2.24 eV, ε₁ is negative for one polarisation and positive for another, and that is the widest of several such stretches. But to count as hyperbolic it has to be larger in size than ε₂ in both, and no such range is 0.05 eV wide. Within that stretch it comes nearest at 1.04 eV, where ε is −16 + 54i at 34° from a and 12 + 40i along b."]}, "run_times": {"this_property": ["r²SCAN single point with independent-particle optics (10 atoms, 432 k-points, 216-point k-mesh for the optics, 164 bands, k·p interpolation between the k-points): 56 s on 16 vCPUs (AMD EPYC)."]}}